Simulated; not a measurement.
{"formula": "Ba3GeO5", "space_group": "P4/ncc", "property": "surface energy and band edges", "of": {"face": "(1 0 0)", "termination": "Ba, with O at 1.21 Å beneath it as cut"}, "method": {"name": "r²SCAN on a slab, with HSE06 for the band edges that are marked so", "program": "dft", "known_error": "In our tests on ten faces, ionisation energies were on average 0.4 eV off in HSE06 and 0.8 in r²SCAN, and up to 1.1 and 1.7 too low (MgO), and seven faces' affinities 0.3 and 0.4 eV off on average, and up to 0.9 and 1.2; the surface energy is untested."}, "notes": ["The cut isn't flat, but goes round some atoms.", "The cut breaks 32.7 Ba–O (2.70 to 3.22 Å) bonds per nm², for the two new faces together.", "The slab is bare and stoichiometric. A learned potential (PET-OMat) chose its cut and starting positions, from which r²SCAN relaxed it, with its middle held. A reconstruction may have been missed.", "The remaining notes are on the crystal's structure and ground state.", "The gap in r²SCAN is typically 20 to 30% too narrow, by our tests."], "structure": {"origin_choice": 2, "cell": {"a": 7.339, "c": 11.675}, "sites": [["Ba", "4c", 0.25, 0.25, -0.0009], ["Ba", "8f", 0.066, 0.934, 0.25], ["Ge", "4b", 0.75, 0.25, 0], ["O", "4c", 0.25, 0.25, 0.2752], ["O", "16g", 0.0985, 0.6356, 0.4074]], "relaxed_in": "r²SCAN", "starting_structure": "a calculated one from the Materials Project", "slab": {"atoms": 108, "thickness_A": 22.0, "surface_cell": {"a": 7.34, "b": 11.68, "gamma": 90.0}}}, "values": {"surface_energy_J_per_m2": 0.78, "ionisation_energy_eV": 2.13, "electron_affinity_eV": -1.65, "ionisation_energy_hse06_eV": 2.73, "electron_affinity_hse06_eV": -1.95, "tensile_surface_stress_averaged_over_directions_N_per_m": 0.4, "outer_atoms_move_out_from_slab_middle_A": {"Ba": -0.37}}, "ground_state": {"method": "r²SCAN", "program": "dft", "energy_above_hull_meV_per_atom": 0, "magnetic_order": "none"}, "notes_on_the_results": {"notes": ["The slab's lowest empty level lies 2.1 eV below the crystal's conduction band. It isn't counted as a state of the face, since it is bound by under 0.7 eV, if at all, and so probably spreads into the vacuum.", "Another cut of this face gives 0.74 J/m²."]}, "run_times": {"this_property": ["The learned potential PET-OMat, first guess at the structure, which DFT may not use (36 atoms): 7 s on 4 vCPUs (AMD EPYC).", "The learned potential PET-OMat, screening and relaxations of candidate slabs, 4 runs: from 1.7 min (at most 128 atoms, 1 face) to 11 min (at most 128 atoms, 9 faces) on 16 vCPUs (AMD EPYC), summing to 22 min.", "r²SCAN relaxation in a fixed cell, 8 runs (cell with vacuum): from 23 s (72 atoms, 9 k-points, 5 steps) to 2.8 min (108 atoms, 6 k-points, 7 steps) on 16 vCPUs, summing to 9.1 min.", "r²SCAN single point, 10 runs (cell with vacuum): from 22 s to 1.7 min (both of those: 108 atoms, 6 k-points) on 16 vCPUs, summing to 7.8 min.", "r²SCAN single point, 5 runs (36 atoms): from 26 s (3×3×3 k-mesh) to 61 s (9 k-points, cell with vacuum) on 4 vCPUs (Intel Xeon), summing to 3.4 min.", "r²SCAN single point with band energies, 4 runs (cell with vacuum): from 31 s (72 atoms, 9 k-points, bands at 16 k-points) to 6.8 min (108 atoms, 6 k-points, bands at 17 k-points) on 16 vCPUs, summing to 9.3 min.", "r²SCAN single point with band energies, 2 runs (36 atoms, bands at 1 k-point): 19 s (8 k-points) and 25 s (18 k-points) on 4 vCPUs (Intel Xeon).", "HSE06 single point, 5 runs: from 39 s (36 atoms, 8 k-points) to 3.4 min (72 atoms, 4 k-points, cell with vacuum) on 16 vCPUs, summing to 9.4 min.", "Together these used 16 vCPU-hours.", "These runs were for 4 cuts of its faces together."]}}